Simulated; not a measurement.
{"formula": "Bi1.278Au0.722Se3", "space_group": "R-3m", "property": "random alloy", "of": {"alloy": "(Bi1-xAux)2Se3", "x": 0.361}, "method": {"name": "r²SCAN+rVV10 on a special quasirandom cell of 90 atoms, at 0 K and without the entropy of mixing", "program": "The DFT code, and icet 4.0 for the arrangement", "known_error": "We have no test on such alloys, and in our tests on six alloys of two metals, the mixing energy missed the measured or fitted one by 17 meV per atom on average, and by 48 in Cu–Au."}, "notes": ["Neither end member was found to have moments, and the cell was calculated without spin.", "The distances are means over each shared site's 6 nearest atoms in the structure that is given, and leave out any bond that the cell has formed since.", "The formation energy is relative to rhombohedral Bi, fcc Au and trigonal Se.", "Our list of phases has no other structure of this formula, so none was compared."], "caution": "Some of these results are doubtful; see the notes after them.", "values": {"mixing_energy_meV_per_atom": 46.1, "interaction_parameter_eV_per_shared_site": 0.5, "formation_energy_eV_per_atom": -0.219, "density_g_per_cm3": 7.93, "volume_Å3_per_atom": 27.07, "volume_above_vegards_law_percent": 5.3, "mean_lengths_of_the_given_structures_bonds_Å": {"Bi–Se": 3.0, "Au–Se": 2.84}}, "structure": {"cell": {"a": 4.081, "c": 28.154}, "sites": [[{"Bi": 0.639, "Au": 0.361}, "6c", 0, 0, 0.3997], ["Se", "3a", 0, 0, 0], ["Se", "6c", 0, 0, 0.2122]], "relaxed_in": "r²SCAN+rVV10", "starting_structure": "one between the relaxed Bi2Se3 and Au2Se3, both begun in the structure of Bi2Se3, which is a measured one from the Crystallography Open Database"}, "ground_state": {"method": "r²SCAN+rVV10", "program": "dft", "energy_above_hull_meV_per_atom": 87}, "notes_on_the_results": {"notes": ["The cell didn't keep the structure that is given, since its atoms moved up to 1.1 Å from their sites, so its values are those of a distorted form.", "The cell has no gap in r²SCAN+rVV10, so HSE06 wasn't run.", "By a learned potential, Au2Se3 would distort in this structure and gain 59 meV per atom. Its energy and volume leave that out, while the alloy's cell was free to distort, so the mixing energy may be too low, and the departure from Vegard's law may be the distortion's.", "Among measured and predicted phases the hull is of Bi2Se3 (R-3m), AuSe (C2/m) and Se, and lies 41 meV per atom below the end members in this structure, from which the mixing energy is taken.", "The mixing energy takes the end members on the cell's own k-points, and would be 45.6 meV per atom with them on their usual meshes. In our tests on small cells of metals, the k-points left errors of up to 4 meV per atom in the mixing energy.", "The structure is the supercell's average, in Bi2Se3's symmetry, and the atoms lie up to 1.09 Å from its sites. A learned potential took the relaxation's first steps, and DFT finished it."]}, "run_times": {"this_property": ["r²SCAN+rVV10 single point, 14 runs: from 5 s (5 atoms, 100 k-points) to 68 s (5 atoms, 432 k-points, spin-polarised, light settings) on 4 vCPUs, summing to 5.2 min.", "r²SCAN+rVV10 single point, 4 runs: from 13 s to 30 s (both of those: 5 atoms, 864 k-points) on 16 vCPUs, summing to 87 s.", "r²SCAN+rVV10 single point (90 atoms, 48 k-points): 20 min on 32 vCPUs (AMD EPYC).", "r²SCAN+rVV10 relaxation, 4 runs (5 atoms): from 38 s (196 k-points, 5 steps) to 64 s (400 k-points, 9 steps) on 4 vCPUs, summing to 3.4 min.", "r²SCAN+rVV10 relaxation, 3 runs: from 23 s (5 atoms, 338 k-points, 6 steps) to 34 min (90 atoms, 2×2×2 k-mesh, 8 steps) on 16 vCPUs, summing to 35 min.", "r²SCAN+rVV10 single point with band energies, 3 runs (5 atoms): from 9 s (200 k-points, bands at 7 k-points) to 11 s (18 k-points, bands at 12 k-points) on 4 vCPUs, summing to 31 s.", "r²SCAN+rVV10 single point with band energies, 4 runs: from 8 s (5 atoms, 400 k-points, bands at 276 k-points) to 4.7 h (90 atoms, 3×3×3 k-mesh, bands at 91 k-points) on 16 vCPUs, summing to 7.7 h.", "r²SCAN+rVV10+SOC single point with band energies, 2 runs (5 atoms): 25 s (100 k-points, bands at 9 k-points) and 36 s (18 k-points, bands at 12 k-points) on 4 vCPUs (Intel Xeon).", "The learned potential PET-MAD, first guess at the structure, which DFT may not use (5 atoms): 11 s on 4 vCPUs (AMD EPYC).", "The learned potential PET-MAD, relaxations of the shaken end members, with the choice of their supercell (90 atoms): 1.9 min on 4 vCPUs (AMD EPYC).", "HSE06 single point with band energies, 3 runs (5 atoms, bands at 12 k-points): from 88 s (121 k-points) to 1.9 min (196 k-points) on 16 vCPUs (AMD EPYC), summing to 4.8 min.", "icet and the learned potential PET-MAD, search for a special quasirandom structure, and its relaxation to start DFT from (90 atoms): 2.0 min on 4 vCPUs (AMD EPYC).", "r²SCAN+rVV10 relaxation, unconverged (90 atoms, 2×2×2 k-mesh, 15 steps): 2.1 h on 16 vCPUs (Intel Xeon).", "Together these used 179 vCPU-hours.", "Of these, the runs added for a random alloy's supercell used 179 vCPU-hours.", "Its runs, timed or not, include those on its pure end members."]}}